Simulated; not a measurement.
{"formula": "Li3SbS3", "space_group": "Pna2_1", "property": "surface energy and band edges", "of": {"face": "(2 0 1)", "terminations": ["half a plane of Li, with LiSbS at 1.24 Å beneath it as cut", "half a plane of Li, with Li at 0.20 Å and S at 0.39 Å beneath it as cut"]}, "method": {"name": "r²SCAN on a slab", "program": "dft"}, "notes": ["The cut leaves half of one plane on each side, and a face that ends in a whole plane can have very different values.", "The cut breaks 11.5 Li–S (2.44 to 2.78 Å) bonds per nm², for the two new faces together.", "The slab's two sides differ, so its energy and stress are their means, and any pair of numbers is in the order of the terminations.", "The slab is bare and stoichiometric. A learned potential (PET-OMat) chose its cut.", "The values leave out spin–orbit coupling.", "The remaining notes are on the crystal's structure and ground state.", "The gap in r²SCAN is typically 20 to 30% too narrow, by our tests."], "caution": "Some of these results are doubtful; see the notes after them.", "values": {"mean_surface_energy_J_per_m2": null, "ionisation_energy_eV": null, "electron_affinity_eV": null}, "structure": {"cell": {"a": 8.005, "b": 6.796, "c": 10.128}, "sites": [["Li", "4a", 0.06, 0.0436, 0], ["Li", "4a", 0.0888, 0.3458, 0.4585], ["Li", "4a", 0.2431, 0.3747, 0.1588], ["Sb", "4a", 0.2368, 0.3948, 0.7751], ["S", "4a", 0.0368, 0.1384, 0.2663], ["S", "4a", 0.1607, 0.696, 0.4583], ["S", "4a", 0.178, 0.7041, 0.0818]], "relaxed_in": "r²SCAN", "starting_structure": "a calculated one from the Materials Project", "slab": {"atoms": 140, "thickness_A": 18.6, "surface_cell": {"a": 6.8, "b": 21.78, "gamma": 90.0}}}, "ground_state": {"method": "r²SCAN", "program": "dft", "energy_above_hull_meV_per_atom": 0, "magnetic_order": "none"}, "notes_on_the_results": {"notes": ["As cut, the slab has an electric field inside, from a polar cut or from charge that passes between its sides, and it wasn't relaxed. Another termination of this face needn't have one. Such a field tilts a slab's levels, and makes its energy depend on its thickness. So its figures are unreliable, and none is given as a value.", "The remaining notes are on the crystal's structure and ground state.", "Learned potentials relaxed some other structures of this formula and put them higher, and DFT didn't calculate them, so one may still be lower."], "on_the_method": {"known_error": "None applies, since it gives no value."}}, "run_times": {"this_property": ["The learned potential PET-OMat, first guess at the structure, which DFT may not use (28 atoms): 9 s on 4 vCPUs (AMD EPYC).", "The learned potential PET-OMat, screening and relaxations of candidate slabs, 5 runs (at most 128 atoms): from 2.2 min (1 face) to 10 min (13 faces) on 16 vCPUs, summing to 23 min.", "r²SCAN relaxation in a fixed cell, 2 runs (6 k-points, cell with vacuum): 29 s (56 atoms, 5 steps) and 34 s (84 atoms, 4 steps) on 16 vCPUs (AMD EPYC).", "r²SCAN single point, 25 runs: from 13 s (56 atoms, 4 k-points, cell with vacuum) to 8.0 min (168 atoms, 32 k-points, cell with vacuum) on 16 vCPUs (AMD EPYC), summing to 41 min.", "r²SCAN single point, 5 runs (28 atoms): from 14 s (18 k-points) to 29 s (30 k-points) on 4 vCPUs (AMD EPYC), summing to 97 s.", "r²SCAN single point with band energies (84 atoms, 6 k-points, bands at 14 k-points, cell with vacuum): 57 s on 16 vCPUs (AMD EPYC).", "r²SCAN single point with band energies, 2 runs (28 atoms, bands at 1 k-point): 17 s (18 k-points) and 18 s (24 k-points) on 4 vCPUs (AMD EPYC).", "HSE06 single point with band energies (28 atoms, 24 k-points, bands at 4 k-points): 31 s on 32 vCPUs (AMD EPYC).", "HSE06 single point (56 atoms, 4 k-points, cell with vacuum): 60 s on 16 vCPUs (AMD EPYC).", "Together these used 18 vCPU-hours.", "These runs were for 9 cuts of its faces together."]}}